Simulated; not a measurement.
{"formula": "CuIn2Se4", "space_group": "C2/m", "property": "plasma frequency and Fermi velocity", "method": {"name": "r²SCAN+rVV10", "program": "The DFT code and BoltzTraP2 26.3.1", "known_error": "In our tests on 28 metals, its plasma frequencies missed the measured ones by 13% in the median and were mostly too high, most of all in the magnets Fe and FeSn, at 1.7 and 2.6 times the measured."}, "notes": ["BoltzTraP2 interpolated the bands from 1018 irreducible k-points. The sums over the Fermi surface are at 300 K, without spin–orbit coupling. The plasma frequency is Drude's, unscreened. All electrons are taken to have one mean free path λ, which isn't calculated. Correlations that make electrons heavier are left out."], "values": {"plasma_frequency_eV": 2.56, "rms_fermi_velocity_1e5_m_per_s": 5.69, "resistivity_times_mean_free_path_1e-16_ohm_m2": 44.0, "lowest_plasma_frequency_eV": 0.53, "highest_plasma_frequency_eV": 3.28, "resistivity_times_mean_free_path_along_best_axis_1e-16_ohm_m2": 28.0, "resistivity_times_mean_free_path_along_worst_axis_1e-16_ohm_m2": 820}, "structure": {"cell": {"a": 12.628, "b": 3.86, "c": 6.987, "beta": 105.14}, "sites": [["Cu", "2a", 0, 0, 0], ["In", "4i", 0.3032, 0, 0.3245], ["Se", "4i", 0.1125, 0, 0.4213], ["Se", "4i", 0.3765, 0, 0.0126]], "relaxed_in": "r²SCAN+rVV10", "starting_structure": "a calculated one from the Alexandria database"}, "ground_state": {"method": "r²SCAN+rVV10", "program": "dft", "energy_above_hull_meV_per_atom": 74, "magnetic_order": "none"}, "notes_on_the_results": {"notes": ["The plasma frequency is 3.28 eV along a, 2.94 along b and 0.53 normal to the ab plane, with a root mean square of 2.56. On their own k-mesh, these sums have 0.18 states per eV and atom at the Fermi level.", "The resistivity times λ is 28.0 × 10⁻¹⁶ Ω m² along a, 32.0 along b and 820 normal to the ab plane, with a harmonic mean of 44.0.", "The remaining notes are on the crystal's structure and ground state.", "Another structure of this formula, one from the Materials Project in space group I-4, lies 22 meV per atom below the crystal."]}, "run_times": {"this_property": ["r²SCAN+rVV10 single point with band energies, 5 runs (7 atoms, 288 k-points): from 14 s (bands at 320 k-points) to 30 s (bands at 1,018 k-points) on 16 vCPUs (Intel Xeon), summing to 1.7 min.", "BoltzTraP2, band interpolation and Boltzmann transport, 3 runs (7 atoms, 2 bands): from 2 s (148 irreducible k-points) to 4 s (1,018 irreducible k-points) on 4 vCPUs (AMD EPYC), summing to 8 s.", "Together these used 28 vCPU-minutes."]}}